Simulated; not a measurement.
{"material": "Fd-3m SrPd₂(100) on I4/mmm TiAl₃(001)", "family": "joints between two conductors", "design": {"substrate": "TiAl3", "film": "SrPd2", "fit": 1}, "method": "One abrupt interface between two stoichiometric slabs in vacuum, at 0 K, with the film strained to the substrate. Indices are on the axes of each space group's standard setting. Each crystal was relaxed beforehand in r²SCAN+rVV10 in VASP. The learned potential PET-MAD ranked its faces and endings, and with D3 chose the arrangement, and but for magnetic metals and some other magnets set the film's thinning and inner displacements and each slab's far face, which DFT holds as they are. r²SCAN+rVV10 in our DFT code (PAW, 480 eV, dipole correction) relaxed up to 6 Å on each side of the interface, and the same atoms of each slab alone, for up to three pairs of endings. The values are those of the pair with the highest work of separation less the cost of its two cuts, which is the potential's less what the bare slabs gain in DFT.", "check_against_measurements": {"summary": "The works were compared with published values for 30 pairs. The 6 pairs of solid elements, whose values rest on estimated surface energies, were 0.27 J/m² off (root mean square), but the 24 of a metal on a carbide, nitride or boride, mostly measured as liquid drops and then raised by 28% (the median by which the solid metals' calculated surface energies exceed their liquids' measured surface tensions), were 1.3 J/m² too high on average, and their differences hardly beat predicting none (1.15 against 1.26 J/m²). The work functions of 41 faces, nearly all of elements, were 0.31 eV off, and 0.11 eV too low on average. Works between other compounds, and the distance, are unchecked. About a fifth of the library was added after this comparison: most of its magnets, ordered alloys and semimetals, every crystal of over 24 atoms, and those with Pr, Nd or a noble gas.", "properties": {"work of separation": {"bar": "missed, with an error in a change of 1.18 J/m², against a bar of 0.45 and 1.44 for predicting no change", "least_change_taken_as_resolved": "1.45 J/m²"}, "contact potential": {"bar": "missed, with an error in a change of 0.41 eV, against a bar of 0.30 and 0.82 for predicting no change", "least_change_taken_as_resolved": "0.45 eV"}}}, "warnings": ["Nothing tests how far the two crystals would react in time, or whether this interface could be grown. Other faces, endings or oxygen contents can give very different values."], "substrate": {"formula": "TiAl3", "space_group": "I4/mmm", "lattice_lengths_A": [3.816, 3.816, 8.548], "face": "(001)", "cells_in_the_ending": 1, "outer_planes_before_relaxing": "Al₂, TiAl at 2.1 Å", "on_the_relaxed_bare_face": "each element's outermost atom lies at a depth of 0.0 Å for Al and 2.0 Å for Ti", "bare_work_function_eV": 4.22}, "film": {"formula": "SrPd2", "space_group": "Fd-3m", "lattice_lengths_A": [7.834, 7.834, 7.834], "face": "(100)", "cells_in_the_ending": 1, "outer_planes_before_relaxing": "Pd₂, Sr at 1.0 Å, Pd₂ at 2.0 Å, Sr at 2.9 Å", "on_the_relaxed_bare_face": "each element's outermost atom lies at a depth of 0.0 Å for Pd and 0.3 Å for Sr", "note": "The lattice lengths are the unstrained crystal's, and the bare levels the strained film's.", "bare_work_function_eV": 3.84}, "fit": "1 cell of SrPd₂(100) on 2 of TiAl₃(001), with [01-1] along [110], in 29.1 Å² and 42 atoms; the film is strained by −2.6% and −2.6% in the plane and +3.4% along its normal", "values": {"work_of_separation_J_per_m2": 3.35, "shortest_distance_across_A": 2.52, "contact_potential_eV": -0.38}, "standard_errors": {}, "definitions": {"work_of_separation_J_per_m2": "The energy to part the interface into two relaxed slabs, with the film still strained.", "shortest_distance_across_A": "The shortest distance between an atom of the substrate and one of the film.", "contact_potential_eV": "The film's work function less the substrate's, on the bare faces that join."}, "search": ["the learned potential PET-MAD, with D3's dispersion, relaxed 48 placings of 6 pairs of endings, and has a work of separation of 3.51 J/m² for this one", "TiAl₃ ends, before relaxing and in one cell of its face, in Al₂, TiAl at 2.1 Å", "SrPd₂ ends, before relaxing and in one cell of its face, in Pd₂, Sr at 1.0 Å, Pd₂ at 2.0 Å, Sr at 2.9 Å"], "other_endings": ["in the same DFT with TiAl₃ ending in TiAl, Al₂ at 2.1 Å, which ranks 0.20 J/m² behind: contact potential −0.49 eV and work of separation 3.18 J/m², with a bare work function of 4.33 eV for TiAl₃ and Pd–Al nearest across (its joined cell's furthest atom, of Al, moved 0.10 Å)", "in the same DFT with SrPd₂ ending in Sr, Pd₂ at 1.0 Å, Sr at 2.0 Å, Pd₂ at 2.9 Å, which ranks 0.90 J/m² behind: contact potential −1.79 eV and work of separation 2.46 J/m², with a bare work function of 2.43 eV for SrPd₂ and Pd–Al nearest across (its joined cell's furthest atom, of Pd, moved 3.44 Å; less sure, for a rearranged joined cell and the start of a reaction or of mixing)"], "bonding": "shortest distance across 2.52 Å (Pd–Al, the film's atom first); contacts within 1.17 times their covalent radii and 0.7 Å of both atoms' shortest: Pd–Al 27.5 per nm² at 2.52–2.63 Å, Sr–Al 6.9 per nm² at 3.17 Å", "structure": {"cell_A": [[3.816, 3.816, 0.0], [-3.816, 3.816, 0.0], [0.0, 0.0, 38.4]], "symbols": "Ti Al Al Al Ti Al Al Al Ti Al Al Al Ti Al Al Al Ti Al Al Al Ti Al Al Al Sr Pd Pd Sr Pd Pd Sr Pd Pd Sr Pd Pd Sr Pd Pd Sr Pd Pd", "substrate_atoms": 24, "positions_from_the_learned_potential_A": [[-1.91, 5.72, 7.52], [-0.0, 7.63, 7.41], [1.9, 3.81, 9.56], [-0.0, 5.72, 9.56], [3.82, 3.82, 11.77], [1.91, 1.91, 11.7], [-0.0, 5.73, 13.86], [1.91, 3.82, 13.85], [1.9, 1.9, 16.03], [0.0, 0.0, 15.93], [1.9, 3.83, 17.98], [0.02, 5.71, 17.98], [1.91, 5.72, 7.52], [-0.0, 3.81, 7.41], [-1.91, 3.81, 9.56], [-0.0, 1.91, 9.56], [-0.0, 3.82, 11.77], [1.91, 5.72, 11.7], [-0.0, 1.91, 13.86], [-1.91, 3.82, 13.86], [-1.89, 1.92, 15.97], [0.0, 3.82, 15.94], [-1.93, 3.84, 18.1], [0.02, 1.89, 18.1], [0.93, 4.76, 30.99], [-0.0, 1.87, 29.82], [-1.96, 3.83, 29.82], [2.84, 2.85, 28.75], [-0.02, 3.8, 27.86], [1.88, 5.71, 27.86], [0.93, 0.94, 26.8], [-0.02, 5.71, 25.82], [1.88, 3.8, 25.82], [-0.98, 2.86, 24.78], [3.79, 3.8, 23.82], [1.89, 1.89, 23.81], [0.94, 4.76, 22.8], [-0.03, 1.89, 21.8], [-1.93, 3.8, 21.8], [2.84, 2.84, 20.83], [-0.01, 3.81, 19.78], [1.91, 5.72, 19.69]], "relaxed_positions_A": [[-1.91, 5.72, 7.52], [-0.0, 7.63, 7.41], [1.9, 3.81, 9.56], [-0.0, 5.72, 9.56], [3.82, 3.82, 11.77], [1.91, 1.91, 11.7], [0.0, 5.72, 13.88], [1.91, 3.82, 13.88], [1.9, 1.9, 16.06], [0.0, 0.01, 15.98], [1.89, 3.84, 18.0], [0.02, 5.71, 18.0], [1.91, 5.72, 7.52], [-0.0, 3.81, 7.41], [-1.91, 3.81, 9.56], [-0.0, 1.91, 9.56], [-0.0, 3.82, 11.77], [1.91, 5.72, 11.7], [-0.0, 1.91, 13.88], [-1.91, 3.82, 13.88], [-1.9, 1.92, 16.01], [0.0, 3.82, 15.97], [-1.93, 3.84, 18.1], [0.02, 1.89, 18.1], [0.93, 4.74, 31.02], [-0.01, 1.86, 29.86], [-1.96, 3.81, 29.86], [2.83, 2.83, 28.79], [-0.03, 3.79, 27.9], [1.87, 5.69, 27.9], [0.92, 0.92, 26.83], [-0.03, 5.69, 25.86], [1.87, 3.79, 25.86], [-0.98, 2.84, 24.82], [3.79, 3.79, 23.87], [1.88, 1.89, 23.84], [0.92, 4.74, 22.84], [-0.04, 1.86, 21.83], [-1.95, 3.78, 21.83], [2.83, 2.83, 20.85], [-0.02, 3.79, 19.8], [1.91, 5.72, 19.72]], "largest_force_eV_per_A": 0.01}, "run_times": ["structure search with the learned potential PET-MAD and D3 (42 atoms): 161 s on 16 vCPUs (AMD EPYC).", "r²SCAN+rVV10 relaxation of a slab in our DFT code, 7 runs (18 to 42 atoms): 20 to 104 s each on 16 vCPUs (AMD EPYC).", "r²SCAN+rVV10 single point of a slab in our DFT code, 7 runs (18 to 42 atoms): 9 to 65 s each on 16 vCPUs (AMD EPYC)."]}